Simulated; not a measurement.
{"formula": "MnNi3", "space_group": "Pm-3m", "property": "Bader charges", "method": {"name": "r²SCAN, with Bader's analysis of the density", "program": "our DFT code", "known_error": "In our tests on over 100 crystals, our DFT code's and VASP's mean charges of an element differed by 0.01 e in the median, and by about 0.3 e at most, in perchlorates, where our DFT code's match a calculation with all the electrons."}, "notes": ["A Bader charge is not an oxidation state: in a salt it's usually smaller, and in an alloy it also counts how the atoms share the space.", "Our own script averages the atoms' charges, and gives any maximum of the density on a bond between two like atoms of a non-metal or metalloid to those atoms.", "Electrons between the atoms, as in an electride, count as an atom's unless the density has a maximum there.", "The remaining notes are on the crystal's structure and ground state.", "r²SCAN can give a metal moments that are too large, or that the real one lacks, and can choose the wrong order."], "structure": {"cell": {"a": 3.549}, "sites": [["Mn", "1a", 0, 0, 0], ["Ni", "3c", 0, 0.5, 0.5]], "relaxed_in": "r²SCAN", "starting_structure": "a measured one from the Crystallography Open Database"}, "values": {"mean_charges_e": {"Mn": 0.68, "Ni": -0.23}, "mean_basin_volumes_Å3": {"Mn": 10.0, "Ni": 11.6}}, "ground_state": {"method": "r²SCAN", "program": "our DFT code", "energy_above_hull_meV_per_atom": 0, "magnetic_order": "ferromagnetic"}, "run_times": {"this_property": ["Our DFT code, r²SCAN single point with Bader charges (4 atoms, 4,394 k-points, spin-polarised): 67 s on 4 vCPUs (Intel Xeon)."]}}